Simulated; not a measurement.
{"formula": "Sc4OsCu2Ga", "space_group": "R-3m", "property": "relaxed structure and formation energy", "method": {"name": "r²SCAN", "program": "dft", "known_error": "On alloys and other crystals with few anions or none in our tests, it missed measured formation enthalpies by 0.05 eV per atom and volumes by 1.5% on average. Its competing phases and elements may have used any of our builds. Put on one zero, their energies agreed within 0.13 meV per atom in nine of ten, but about one magnetic run in fifty ended in another state."}, "notes": ["A learned potential took the relaxation's first steps, and DFT finished it. No distortion of lower symmetry was looked for, except any that an order of spins or orbitals brings, so the crystal may be unstable against one.", "The values with spin–orbit coupling rest on a further run, with no atom moved. All the others leave it out.", "The hull is built from a list of measured and predicted phases of these elements, in the same method. Most of those were relaxed by a learned potential and then loosely by DFT, which in a few left the potential's cell as it was.", "In our tests the cohesive energies of 22 transition metals missed by 0.4 eV per atom on average, and a compound carries its elements' errors in proportion.", "The states at the Fermi level are averaged over about 0.1 eV.", "A label such as Sc1 counts that element's sites, in the structure's order.", "The formation energy is relative to hcp Sc (ferromagnetic in r²SCAN, unlike the real metal; the moments lower that metal by about 40 meV per Sc atom), hcp Os, fcc Cu and α-Ga.", "Our list of phases has no other structure of this formula, so none was compared."], "values": {"formation_energy_eV_per_atom": -0.471, "energy_above_hull_meV_per_atom": 0, "cohesive_energy_eV_per_atom": 4.83, "band_gap_eV": 0.0, "states_at_fermi_level_per_eV_per_atom": 0.54, "unenhanced_sommerfeld_coefficient_mJ_per_K2_per_mol_of_atoms": 1.28, "density_g_per_cm3": 6.81, "volume_Å3_per_atom": 17.28, "magnetic_order": "none", "formation_energy_with_spin_orbit_eV_per_atom": -0.466, "band_gap_with_spin_orbit_eV": 0.0, "states_at_fermi_level_with_spin_orbit_per_eV_per_atom": 0.57, "dimensions_of_bonding": 3, "is_polar": false, "nearest_neighbours_Å": {"Sc–Os": 2.73, "Sc–Cu": 2.76, "Sc–Ga": 2.85}, "neighbours": {"Sc1": "1 Os at 2.73 Å, 4 Cu (3 at 2.78 and 1 at 2.93 Å), 3 Ga at 2.85 Å and 6 Sc (3 at 3.25 and 3 at 3.38 Å)", "Sc2": "4 Cu (1 at 2.76 and 3 at 2.85 Å), 3 Os at 2.79 Å, 1 Ga at 2.92 Å and 6 Sc (3 at 3.16 and 3 at 3.25 Å)", "Os": "8 Sc (2 at 2.73 and 6 at 2.79 Å) and 6 Cu at 3.26 Å", "Cu": "8 Sc at 2.76 to 2.93 Å, 3 Ga at 3.25 Å and 3 Os at 3.26 Å", "Ga": "8 Sc (6 at 2.85 and 2 at 2.92 Å) and 6 Cu at 3.25 Å"}, "lowest_mixture_of_other_formulas": [{"formula": "Sc6OsCu5", "space_group": "Immm", "share_of_atoms": 0.562, "formation_energy_eV_per_atom": -0.324, "structure_is_from": "Alexandria"}, {"formula": "Sc2OsGa", "space_group": "P4/mmm", "share_of_atoms": 0.312, "formation_energy_eV_per_atom": -0.643, "structure_is_from": "OQMD"}, {"formula": "Sc3Ga2", "space_group": "I4/mcm", "share_of_atoms": 0.078, "formation_energy_eV_per_atom": -0.643, "structure_is_from": "the Materials Project"}, {"formula": "ScCuGa", "space_group": "Imm2", "share_of_atoms": 0.047, "formation_energy_eV_per_atom": -0.561, "structure_is_from": "Alexandria"}], "energy_above_that_mixture_meV_per_atom": -11}, "structure": {"cell": {"a": 4.596, "c": 22.662}, "sites": [["Sc", "6c", 0, 0, 0.1204], ["Sc", "6c", 0, 0, 0.3712], ["Os", "3a", 0, 0, 0], ["Cu", "6c", 0, 0, 0.2495], ["Ga", "3b", 0, 0, 0.5]], "relaxed_in": "r²SCAN", "before_relaxation": {"source": "a calculated one from the Alexandria database", "space_group": "R-3m", "cell": {"a": 4.625, "c": 22.793}, "sites": [["Sc", "6c", 0, 0, 0.1201], ["Sc", "6c", 0, 0, 0.371], ["Os", "3a", 0, 0, 0], ["Cu", "6c", 0, 0, 0.2483], ["Ga", "3b", 0, 0, 0.5]]}}, "notes_on_the_results": {"notes": ["The relaxed crystal is itself among the listed phases, one from Alexandria.", "No lower state came from starting with parallel or opposed spins."]}, "run_times": {"relaxation_and_ground_state": ["The learned potential PET-MAD, first guess at the structure, which DFT may not use (8 atoms): 15 s on 4 vCPUs (AMD EPYC).", "r²SCAN single point, 11 runs: from 10 s (8 atoms, 256 k-points, light settings) to 42 s (16 atoms, 128 k-points, spin-polarised, light settings) on 4 vCPUs (Intel Xeon), summing to 4.7 min.", "r²SCAN relaxation (8 atoms, 256 k-points, 6 steps): 19 s on 4 vCPUs (Intel Xeon).", "r²SCAN single point with band energies (8 atoms, 392 k-points, bands at 154 k-points): 31 s on 4 vCPUs (Intel Xeon).", "r²SCAN single point with density of states (8 atoms, 196 k-points, 1,568-point k-mesh for the density of states): 19 s on 4 vCPUs (Intel Xeon).", "r²SCAN+SOC single point with density of states (8 atoms, 196 k-points, 1,568-point k-mesh for the density of states): 31 s on 16 vCPUs (Intel Xeon).", "Together these used 33 vCPU-minutes."]}}